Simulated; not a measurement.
{"material": "Hf₂Au on AlGaAs₂(001)", "family": "metallic compounds on III–V and II–VI semiconductors", "design": {"semiconductor": "AlGaAs2", "face": "(001)", "contact": "Hf2Au"}, "name": "Hf₂Au on AlGaAs₂(001)", "semiconductor": "AlGaAs2", "semiconductor_face": "(001)", "contact": "Hf2Au", "contact_structure": "relaxed from COD 1510176", "contact_space_group": "I4/mmm", "spin": "none, so any magnetic order is left out", "terminating_element": null, "segregated_element": null, "method": "Periodic cells of alternating semiconductor and contact, each with two interfaces and its own orientation of the contact, which takes the strain. The learned potential PET-MAD chose each cell's endings and arrangement. Our DFT code then relaxed all but the semiconductor's middle in r²SCAN (PAW, 480 eV). A barrier joins r²SCAN's Fermi level to the bulk's HSE06 band edges through the electrostatic potential in that middle, with spin–orbit coupling in the valence edge. It and the interface energy are means of the cell's two interfaces. The interface energy is against the bulk semiconductor and the strained contact, whose strain energy is the learned potential's, at the chemical potentials given, which are in the middle of any range that is left free, and against the pure element for any added atoms. That with no reservoir has each cell at the potentials that favour it least, of those that the two crystals allow with the difference between the two mixed elements held as given. A relaxation has settled once its forces are under 0.12 eV/Å and the next step promises under 0.03 eV, or once they are under 0.35 eV/Å and two steps have gained under 0.03 eV.", "check_against_measurements": {"summary": "This method failed its comparison with measurements on such contacts. Against 47 published barriers of cleanly laid contacts on III–V crystals, nearly all pure metals and two on an antimony-covered face, it was 0.30 eV off (root mean square), and 0.19 eV too low on average. The difference between two contacts on one crystal was 0.22 eV off, which is worse than the 0.17 eV of predicting none, though the difference between two semiconductors under one metal did beat that. These compounds, the ordered alloys and interface energies are unchecked. So these values are this method's, and aren't known to be a real contact's.", "properties": {}}, "notes": ["arsenic's chemical potential is against its layers as r²SCAN relaxed them, which lie much further apart than in grey arsenic", "every interface is clean and at 0 K; the search lets the outer 3 to 4 Å of each crystal mix, which for a reactive metal can take up most or all of the contact, as that may be only 11 Å thick", "the search is short and can miss the lowest arrangement, and the barriers have no image lowering or band bending", "the k-mesh is shifted to leave out the zone's centre, so states at a band's very edge aren't sampled; a negative barrier means that the Fermi level lies in the band, and its size is rough", "VASP supplied the band edges' small steps from the k-mesh to the true extrema, and the spin–orbit shift", "the two mixed elements' chemical potentials differ as the energies of formation of AlAs and GaAs do, or as nearly as the contact allows", "AlGaAs₂ is an ordered crystal, which stands for the alloy with equal parts", "a parent compound's calculated gap is 0.2 to 0.4 eV too narrow, so this crystal's is probably narrower than the real alloy's"], "caution": "Some of these results are doubtful; see the notes after them.", "electron_barrier_eV": 0.74, "hole_barrier_eV": 1.0, "hse06_band_gap_eV": 1.74, "interface_energy_J_per_m2": 0.46, "interface_energy_with_no_reservoir_J_per_m2": 1.0, "values_are": "means over the cells", "cells_without_a_result": 0, "barrier_standard_error_eV": 0.18, "barrier_standard_error_is": "from the difference between a cell's two interfaces", "chemical_potentials_against_the_elements_eV": {"Al": -0.79, "Ga": -0.45, "As": -0.45, "Hf": -0.35, "Au": -0.69}, "cells": [{"contact_face": "(001)", "contact_strains_percent": [-1.7, -1.7], "area_angstrom2": 80.6, "formula": "Al20As46Au16Ga20Hf40", "electron_barrier_eV": 0.74, "hole_barrier_eV": 1.0, "interface_energy_J_per_m2": 0.46, "rough_electron_barriers_at_the_semiconductors_upper_and_lower_faces_from_the_field_in_its_middle_eV": [0.92, 0.55], "k_mesh": [4, 4, 1], "largest_force_eV_per_angstrom": 0.116, "relaxation_settled": true, "thickest_mixed_layer_angstrom": 3.2, "contact_atoms": 56, "contact_atoms_over_3.6_angstrom_from_the_semiconductors": 31, "structure_from_the_learned_potential": {"lattice_angstrom": [[4.015, 8.029, 0.0], [-8.029, 4.015, 0.0], [5.783, 1.617, 38.211]], "species": ["Au", "Au", "Au", "Au", "Au", "Au", "Au", "Au", "Hf", "Hf", "Hf", "Hf", "Hf", "Hf", "Hf", "Hf", "As", "As", "As", "As", "As", "As", "Al", "Al", "Al", "Al", "Al", "As", "As", "As", "As", "As", "Ga", "Ga", "Ga", "Ga", "Ga", "As", "As", "As", "As", "As", "Al", "Al", "Al", "Al", "Al", "As", "As", "As", "As", "As", "Ga", "Ga", "Ga", "Ga", "Ga", "As", "As", "As", "As", "As", "Al", "Al", "Al", "Al", "Al", "As", "As", "As", "As", "As", "Ga", "Ga", "Ga", "Ga", "Ga", "As", "As", "As", "As", "As", "Al", "Al", "Al", "Al", "Al", "As", "As", "As", "As", "As", "Ga", "Ga", "Ga", "Hf", "Ga", "Ga", "As", "As", "As", "As", "Hf", "Hf", "Hf", "Hf", "Hf", "Hf", "Hf", "As", "Hf", "Hf", "Hf", "Hf", "Hf", "Hf", "Hf", "Hf", "Au", "Au", "Au", "Au", "Au", "Au", "Au", "Au", "Hf", "Hf", "Hf", "Hf", "Hf", "Hf", "Hf", "Hf", "Hf", "Hf", "Hf", "Hf", "Hf", "Hf", "Hf", "Hf"], "cartesian_positions_angstrom": [[3.148, 6.656, -15.488], [-1.946, 1.547, -15.371], [1.076, 2.406, -15.29], [-0.943, 8.638, -15.266], [-2.934, 4.504, -15.249], [-5.874, 3.55, -15.271], [-3.798, 7.504, -15.238], [-0.058, 5.6, -15.187], [2.143, 4.579, -13.793], [0.077, 0.405, -13.417], [0.892, 7.642, -13.381], [-0.808, 3.467, -13.357], [-2.037, 6.45, -13.298], [-2.862, 9.565, -13.303], [-4.992, 5.637, -13.216], [-3.963, 2.75, -13.188], [2.902, 6.369, -12.064], [-1.887, 1.442, -11.954], [-6.061, 3.787, -11.539], [1.386, 3.469, -11.528], [-2.545, 4.522, -11.482], [-1.304, 8.203, -11.45], [2.022, 5.484, -9.997], [-2.013, 6.306, -9.932], [-6.079, 5.77, -9.94], [-1.959, 10.006, -9.884], [-2.028, 2.533, -9.853], [0.04, 6.009, -8.605], [-4.047, 6.088, -8.548], [-4.035, 9.929, -8.548], [-0.034, 2.003, -8.51], [-3.991, 2.089, -8.481], [0.051, 8.028, -7.136], [3.958, 7.985, -7.129], [0.024, 4.028, -7.093], [-4.017, 4.085, -7.069], [-4.012, 8.022, -7.035], [-6.056, 4.022, -5.698], [2.008, 4.022, -5.653], [2.003, 8.016, -5.672], [-1.995, 4.025, -5.68], [-1.965, 8.018, -5.691], [-2.007, 10.037, -4.256], [-6.022, 6.022, -4.256], [2.007, 6.022, -4.256], [-2.007, 2.007, -4.256], [-2.007, 6.022, -4.256], [0.0, 10.037, -2.844], [-4.015, 6.022, -2.844], [-4.015, 10.037, -2.844], [0.0, 2.007, -2.844], [0.0, 6.022, -2.844], [-4.015, 4.015, -1.422], [-4.015, 8.029, -1.422], [0.0, 0.0, -1.422], [0.0, 4.015, -1.422], [0.0, 8.029, -1.422], [-6.022, 4.015, 0.0], [2.007, 4.015, 0.0], [2.007, 8.029, 0.0], [-2.007, 4.015, 0.0], [-2.007, 8.029, 0.0], [-2.007, 10.037, 1.411], [-6.022, 6.022, 1.411], [2.007, 6.022, 1.411], [-2.007, 2.007, 1.411], [-2.007, 6.022, 1.411], [0.0, 10.037, 2.822], [-4.015, 6.022, 2.822], [-4.015, 10.037, 2.822], [0.0, 2.007, 2.822], [0.0, 6.022, 2.822], [-4.015, 4.015, 4.245], [-4.015, 8.029, 4.245], [0.0, 0.0, 4.245], [0.0, 4.015, 4.245], [0.0, 8.029, 4.245], [-6.027, 4.001, 5.658], [1.994, 4.037, 5.646], [2.021, 8.093, 5.685], [-2.001, 3.989, 5.737], [-2.004, 7.965, 5.672], [1.996, 6.059, 7.004], [-1.987, 9.989, 7.017], [-6.038, 6.04, 7.02], [-2.008, 5.994, 7.16], [-2.018, 2.01, 7.22], [-3.995, 9.849, 8.448], [-4.081, 6.041, 8.492], [0.088, 1.923, 8.544], [-0.113, 9.888, 8.558], [0.074, 6.084, 8.613], [-4.824, 3.956, 9.561], [0.967, 3.831, 9.825], [-7.3, 3.874, 9.981], [2.224, 6.385, 10.253], [-0.729, 8.031, 10.281], [-4.013, 7.828, 10.29], [1.79, 8.895, 11.165], [-3.322, 4.253, 11.605], [0.952, 2.033, 11.89], [-0.144, 5.281, 11.893], [-2.334, 6.719, 12.584], [-1.302, 2.997, 12.649], [-5.717, 8.323, 12.654], [-4.103, 11.777, 12.797], [-0.498, 10.068, 12.881], [0.886, 7.316, 13.096], [-5.114, 5.16, 13.17], [-3.143, 9.237, 13.476], [-0.195, 5.122, 14.796], [0.78, 2.198, 14.858], [-3.09, 4.133, 14.923], [-2.156, 1.207, 15.052], [-4.139, 7.187, 15.088], [-1.164, 8.16, 15.122], [-6.171, 3.166, 15.144], [2.826, 6.161, 15.144], [-2.129, 6.091, 16.949], [-1.143, 3.192, 16.963], [1.764, 4.132, 16.903], [-5.166, 5.2, 16.882], [-4.123, 2.196, 16.968], [0.819, 7.134, 16.94], [-0.158, 0.221, 16.949], [-3.168, 9.185, 17.071], [-0.137, 5.168, 18.905], [0.865, 2.157, 18.887], [-4.189, 7.161, 18.891], [-3.183, 4.169, 18.904], [-2.164, 1.148, 18.886], [2.845, 6.176, 18.888], [-6.165, 3.184, 18.888], [-1.138, 8.179, 18.882], [-2.143, 6.203, 20.917], [-1.156, 3.145, 20.967], [1.854, 4.163, 20.97], [-5.205, 5.148, 20.994], [-4.187, 2.135, 20.954], [0.878, 7.186, 20.991], [-0.146, 0.151, 20.945], [-3.159, 9.206, 20.96]]}, "structure_relaxed_in_r2scan": {"lattice_angstrom": [[4.015, 8.029, 0.0], [-8.029, 4.015, 0.0], [5.777, 1.619, 38.189]], "species": ["Au", "Au", "Au", "Au", "Au", "Au", "Au", "Au", "Hf", "Hf", "Hf", "Hf", "Hf", "Hf", "Hf", "Hf", "As", "As", "As", "As", "As", "As", "Al", "Al", "Al", "Al", "Al", "As", "As", "As", "As", "As", "Ga", "Ga", "Ga", "Ga", "Ga", "As", "As", "As", "As", "As", "Al", "Al", "Al", "Al", "Al", "As", "As", "As", "As", "As", "Ga", "Ga", "Ga", "Ga", "Ga", "As", "As", "As", "As", "As", "Al", "Al", "Al", "Al", "Al", "As", "As", "As", "As", "As", "Ga", "Ga", "Ga", "Ga", "Ga", "As", "As", "As", "As", "As", "Al", "Al", "Al", "Al", "Al", "As", "As", "As", "As", "As", "Ga", "Ga", "Ga", "Hf", "Ga", "Ga", "As", "As", "As", "As", "Hf", "Hf", "Hf", "Hf", "Hf", "Hf", "Hf", "As", "Hf", "Hf", "Hf", "Hf", "Hf", "Hf", "Hf", "Hf", "Au", "Au", "Au", "Au", "Au", "Au", "Au", "Au", "Hf", "Hf", "Hf", "Hf", "Hf", "Hf", "Hf", "Hf", "Hf", "Hf", "Hf", "Hf", "Hf", "Hf", "Hf", "Hf"], "cartesian_positions_angstrom": [[3.168, 6.607, -15.505], [-1.919, 1.546, -15.409], [1.044, 2.393, -15.265], [-0.936, 8.613, -15.252], [-2.901, 4.516, -15.253], [-5.87, 3.545, -15.26], [-3.726, 7.475, -15.142], [-0.087, 5.6, -15.093], [2.144, 4.537, -13.876], [0.066, 0.397, -13.458], [0.858, 7.634, -13.344], [-0.797, 3.43, -13.317], [-2.037, 6.392, -13.222], [-2.832, 9.587, -13.29], [-5.002, 5.627, -13.214], [-3.948, 2.774, -13.202], [2.905, 6.325, -12.132], [-1.885, 1.42, -11.955], [-6.076, 3.794, -11.543], [1.419, 3.541, -11.508], [-2.604, 4.484, -11.431], [-1.345, 8.178, -11.411], [2.036, 5.515, -10.013], [-2.012, 6.28, -9.922], [-6.066, 5.792, -9.966], [-1.975, 10.013, -9.894], [-2.036, 2.523, -9.851], [0.049, 6.016, -8.595], [-4.051, 6.093, -8.53], [-4.031, 9.958, -8.534], [-0.023, 1.995, -8.515], [-4.003, 2.086, -8.47], [0.041, 8.026, -7.132], [3.96, 7.996, -7.12], [0.03, 4.028, -7.103], [-4.018, 4.086, -7.067], [-4.017, 8.032, -7.036], [-6.053, 4.024, -5.69], [2.003, 4.023, -5.649], [1.999, 8.02, -5.666], [-1.991, 4.023, -5.679], [-1.973, 8.021, -5.684], [-2.007, 10.037, -4.256], [-6.022, 6.022, -4.256], [2.007, 6.022, -4.256], [-2.007, 2.007, -4.256], [-2.007, 6.022, -4.256], [0.0, 10.037, -2.844], [-4.015, 6.022, -2.844], [-4.015, 10.037, -2.844], [0.0, 2.007, -2.844], [0.0, 6.022, -2.844], [-4.015, 4.015, -1.422], [-4.015, 8.029, -1.422], [0.0, 0.0, -1.422], [0.0, 4.015, -1.422], [0.0, 8.029, -1.422], [-6.022, 4.015, 0.0], [2.007, 4.015, 0.0], [2.007, 8.029, 0.0], [-2.007, 4.015, 0.0], [-2.007, 8.029, 0.0], [-2.007, 10.037, 1.411], [-6.022, 6.022, 1.411], [2.007, 6.022, 1.411], [-2.007, 2.007, 1.411], [-2.007, 6.022, 1.411], [0.0, 10.037, 2.822], [-4.015, 6.022, 2.822], [-4.015, 10.037, 2.822], [0.0, 2.007, 2.822], [0.0, 6.022, 2.822], [-4.015, 4.015, 4.245], [-4.015, 8.029, 4.245], [0.0, 0.0, 4.245], [0.0, 4.015, 4.245], [0.0, 8.029, 4.245], [-6.026, 4.012, 5.652], [1.989, 4.041, 5.636], [2.026, 8.091, 5.659], [-2.002, 4.0, 5.718], [-2.007, 7.973, 5.659], [2.008, 6.072, 7.005], [-1.977, 9.997, 7.018], [-6.038, 6.052, 7.034], [-2.021, 6.0, 7.157], [-2.008, 2.01, 7.192], [-4.002, 9.854, 8.418], [-4.081, 6.052, 8.501], [0.071, 1.928, 8.546], [-0.077, 9.908, 8.51], [0.076, 6.162, 8.58], [-4.865, 3.942, 9.576], [0.912, 3.874, 9.826], [-7.326, 3.85, 9.971], [2.211, 6.413, 10.252], [-0.732, 8.114, 10.293], [-4.137, 7.859, 10.278], [1.736, 8.912, 11.194], [-3.287, 4.256, 11.494], [0.95, 2.037, 11.865], [-0.14, 5.296, 11.876], [-2.348, 6.712, 12.61], [-1.314, 3.007, 12.669], [-5.763, 8.305, 12.694], [-4.101, 11.783, 12.778], [-0.502, 10.06, 12.835], [0.888, 7.293, 13.116], [-5.087, 5.126, 13.1], [-3.141, 9.223, 13.469], [-0.184, 5.103, 14.801], [0.799, 2.18, 14.847], [-3.072, 4.13, 14.953], [-2.121, 1.218, 15.051], [-4.142, 7.147, 15.097], [-1.178, 8.164, 15.127], [-6.154, 3.164, 15.13], [2.861, 6.142, 15.154], [-2.12, 6.082, 16.98], [-1.136, 3.18, 17.007], [1.767, 4.119, 16.915], [-5.174, 5.197, 16.866], [-4.089, 2.201, 16.979], [0.829, 7.097, 16.862], [-0.142, 0.233, 16.959], [-3.182, 9.151, 17.117], [-0.117, 5.166, 18.884], [0.882, 2.156, 18.873], [-4.194, 7.154, 18.915], [-3.173, 4.175, 18.888], [-2.151, 1.128, 18.852], [2.833, 6.162, 18.887], [-6.161, 3.18, 18.851], [-1.127, 8.156, 18.842], [-2.132, 6.183, 20.935], [-1.147, 3.122, 20.966], [1.852, 4.173, 21.024], [-5.206, 5.119, 21.041], [-4.173, 2.124, 20.923], [0.867, 7.209, 21.018], [-0.147, 0.138, 20.953], [-3.132, 9.21, 20.96]]}}], "notes_on_the_results": {"notes": ["in cell 1 the two interfaces together are rich in the semiconductor's anions, as the search could choose among a face's endings and add atoms; a real contact with fewer to draw on could have another barrier", "in its cell the two crystals have mixed, so the interface isn't abrupt: the barrier there is that of the mixed layer found, and not of the contact's own crystal and face, and the interface energy includes the heat of that reaction, as far as this thin cell and short search let it go", "the search could add or remove atoms at the chemical potentials given, as if from a reservoir, and the interface energy includes what that gained; had the two crystals been their only source, with pure elements left over or the alloy's proportions shifted, the same cells would give 1.00 J/m², or less if those elements reacted in turn", "along (001) this ordered alloy is a stack of pure planes, and the search tried only three of each face's four endings, so which parent compound's layer meets the contact, and a surplus of up to a plane, may come from that limit or from only a slight preference"]}, "run_times": ["structure search with the learned potential PET-MAD (142 atoms): 538 s on 16 vCPUs (Intel Xeon).", "r²SCAN relaxation in our DFT code (142 atoms): 254 s on 16 vCPUs (Intel Xeon).", "r²SCAN single point in our DFT code (142 atoms): 1,104 s on 60 vCPUs (Intel Xeon)."]}